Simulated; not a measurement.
{"formula": "C4H8Li2O8", "space_group": "P-1", "property": "Seebeck coefficient against doping and temperature", "of": {"carriers": "electrons"}, "method": {"name": "Boltzmann equation at a constant relaxation time, on r²SCAN's bands with spin–orbit coupling and without rVV10", "program": "The DFT code and BoltzTraP2 26.3.1", "known_error": "In our only tests with gaps over 1 eV in r²SCAN, on three oxides and TiCoSb, whose gaps reach 2.2 eV, it fell short of all 14 measured coefficients, typically by a third. Our checks add no k-points between the lines that a note describes, so a value can occasionally be off by several times what they show, above all where many bands cross near an edge, as in a supercell."}, "notes": ["Each mass is that of one parabolic band with as many electrons and the same conductivity or Seebeck coefficient.", "The values without an axis are for grains of all orientations side by side. In so low a symmetry the axes are the conductivity's principal ones, which are found anew at each doping and temperature.", "While one sign of carrier conducts, the coefficient depends on how the relaxation time changes with energy, and not on its length. The second set of values has scattering in proportion to the density of states, which in doped crystals missed measurements by more, nearly always falling short, and sometimes had the wrong sign.", "The highest power factor is sought among the dopings of 10¹⁷ to 10²¹ per cm³ that give the coefficient the carriers' own sign, and leave the Fermi level within 0.5 eV of the gap.", "Doping only moves the Fermi level in the static crystal's bands, which is crude at 10²¹ per cm³. Phonon drag and polarons are left out, and whether the crystal can be so doped or so heated isn't calculated.", "The remaining notes are on the crystal's structure and ground state.", "The gap in r²SCAN+rVV10 is typically 20 to 30% too narrow, by our tests."], "caution": "Some of these results are doubtful; see the notes after them.", "structure": {"cell": {"a": 6.07, "b": 7.18, "c": 8.918, "alpha": 103.93, "beta": 91.16, "gamma": 100.55}, "sites": [["Li", "2i", 0.1472, 0.3957, 0.395], ["Li", "2i", 0.1608, 0.0025, 0.7727], ["H", "2i", 0.0984, 0.2337, 0.1085], ["H", "2i", 0.1371, 0.7062, 0.8523], ["H", "2i", 0.1344, 0.5829, 0.1282], ["H", "2i", 0.2226, 0.1633, 0.5191], ["H", "2i", 0.2565, 0.9187, 0.1267], ["H", "2i", 0.4497, 0.3071, 0.5526], ["H", "2i", 0.4684, 0.4872, 0.1985], ["H", "2i", 0.4582, 0.0728, 0.3495], ["C", "2i", 0.1028, 0.7469, 0.3566], ["C", "2i", 0.2496, 0.6754, 0.2253], ["C", "2i", 0.3807, 0.8447, 0.1669], ["C", "2i", 0.4948, 0.2369, 0.9741], ["O", "2i", 0.0096, 0.1282, 0.6586], ["O", "2i", 0.0128, 0.7554, 0.812], ["O", "2i", 0.1002, 0.6702, 0.4693], ["O", "2i", 0.2851, 0.1837, 0.9679], ["O", "2i", 0.3381, 0.2349, 0.4668], ["O", "2i", 0.3872, 0.5641, 0.2811], ["O", "2i", 0.3858, 0.6446, 0.9132], ["O", "2i", 0.4654, 0.0236, 0.7185]], "relaxed_in": "r²SCAN+rVV10", "starting_structure": "a measured one from the Crystallography Open Database"}, "values": {"net_doping_per_cm3": [1e+18, 1e+19, 1e+20, 1e+21], "seebeck_coefficient_microvolt_per_K": {"300 K": [-690, -491, -293, -94], "600 K": [-726, -528, -329, -122], "900 K": [-746, -548, -349, -144]}, "seebeck_coefficient_with_scattering_by_density_of_states_microvolt_per_K": {"300 K": [-663, -464, -267, -75], "600 K": [-715, -516, -318, -116], "900 K": [-744, -546, -347, -147]}, "seebeck_coefficient_by_axis_microvolt_per_K": {"best conducting": {"300 K": [-688, -490, -291, -91], "600 K": [-725, -526, -327, -121], "900 K": [-746, -547, -348, -144]}, "second": {"300 K": [-687, -488, -290, -88], "600 K": [-719, -521, -321, -112], "900 K": [-736, -537, -338, -131]}, "third": {"300 K": [-721, -523, -328, -145], "600 K": [-767, -569, -370, -163], "900 K": [-786, -588, -389, -183]}}, "conductivity_over_relaxation_time_1e18_per_ohm_m_s": {"300 K": [0.0052, 0.052, 0.51, 4.2], "600 K": [0.0035, 0.035, 0.34, 2.8], "900 K": [0.0026, 0.025, 0.25, 2.1]}, "conductivity_over_relaxation_time_by_axis_1e18_per_ohm_m_s": {"best conducting": {"300 K": [0.0089, 0.089, 0.88, 7.2], "600 K": [0.0059, 0.059, 0.58, 4.8], "900 K": [0.0043, 0.043, 0.42, 3.6]}, "second": {"300 K": [0.0056, 0.056, 0.55, 4.5], "600 K": [0.0037, 0.037, 0.36, 2.9], "900 K": [0.0026, 0.026, 0.25, 2.1]}, "third": {"300 K": [0.00093, 0.0093, 0.092, 0.94], "600 K": [0.00087, 0.0087, 0.086, 0.83], "900 K": [0.00077, 0.0077, 0.076, 0.71]}}, "fermi_level_above_the_conduction_band_bottom_eV": {"300 K": [-0.15, -0.09, -0.03, 0.05], "600 K": [-0.36, -0.24, -0.12, 0.02], "900 K": [-0.57, -0.39, -0.21, -0.01]}, "conductivity_mass_in_electron_masses": {"300 K": [5.5, 5.5, 5.6, 6.7], "600 K": [8.1, 8.1, 8.2, 9.9], "900 K": [11, 11, 11, 13]}, "seebeck_mass_in_electron_masses": {"300 K": [4.6, 4.6, 4.5, 3.4], "600 K": [3.0, 3.0, 3.0, 2.3], "900 K": [2.4, 2.4, 2.3, 1.9]}, "highest_power_factor_over_relaxation_time_1e10_W_per_m_K2_s": {"300 K": 5.8, "600 K": 5.5, "900 K": 5.0}, "doping_at_that_power_factor_per_cm3": {"300 K": 3e+20, "600 K": 4e+20, "900 K": 5e+20}, "seebeck_coefficient_at_that_power_factor_microvolt_per_K": {"300 K": -187, "600 K": -200, "900 K": -200}, "gap_of_these_bands_eV": 5.16}, "ground_state": {"method": "r²SCAN+rVV10", "program": "dft", "energy_above_hull_meV_per_atom": 91, "magnetic_order": "none"}, "notes_on_the_results": {"notes": ["The electrons are so heavy that they may hop rather than move in bands, which the calculation assumes.", "The bands have a gap of 5.16 eV, against a gap of 5.16 eV without spin–orbit coupling.", "Within 0.3 eV of their bottom, the conduction bands have minima at the zone-boundary point k = (0, 0.5, 0) (one valley). Here k is in the reciprocal axes of the conventional cell. Valleys with a barrier of under 15 meV between them count as one. Where two bands cross, the interpolation can make the crossing look like a valley.", "The sums count the calculated bands' states within 1.2 eV of the band edges, with BoltzTraP2's limit on the Fermi function's argument (fd._FD_XMAX) set to 60. For the second set, our script finds the mean squared velocity at each energy in bins of 0.005 meV, on up to eight randomly shifted k-meshes.", "BoltzTraP2 interpolated the bands from 964 k-points that symmetry leaves distinct, and misses further points near the edges by about 1 meV. The crystal's lattice planes lie up to 8.6 Å apart, so each k-point near a band edge was put on a line of 16 across the zone, at right angles to those planes. As a check, the sums were repeated with lines of half as many, and with a Fourier series that is smoother from one line to the next, each time with other random shifts. That changes the given tables of Seebeck coefficients and conductivities by 1% or less, with a coefficient's size taken as at least 86 μV/K and at most 500."]}, "run_times": {"this_property": ["r²SCAN single point, 2 runs (44 atoms): 9 s (36 k-points) and 15 s (120 k-points) on 16 vCPUs (AMD EPYC).", "r²SCAN single point with band energies, 3 runs (44 atoms, 36 k-points): from 9 s (bands at 15 k-points) to 19 s (bands at 103 k-points) on 16 vCPUs (AMD EPYC), summing to 41 s.", "r²SCAN+SOC single point with band energies, 3 runs (44 atoms, 36 k-points): from 30 s (bands at 61 k-points) to 78 s (bands at 150 k-points) on 16 vCPUs (AMD EPYC), summing to 2.9 min.", "r²SCAN+SOC single point with band energies, 3 runs (44 atoms, 36 k-points, bands at 215 k-points): 2.1 to 4.9 min each on 16 vCPUs (Intel Xeon), summing to 9.6 min.", "BoltzTraP2, band interpolation and Boltzmann transport, 3 runs (44 atoms, 17 bands): from 22 s (484 irreducible k-points) to 35 s (964 irreducible k-points) on 4 vCPUs (AMD EPYC), summing to 88 s.", "BoltzTraP2, band interpolation and search for valleys (44 atoms, 17 bands, 325 irreducible k-points): 2 s on 4 vCPUs (AMD EPYC).", "Together these used 3.7 vCPU-hours."]}}